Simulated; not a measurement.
{"material": "amorphous Al₂O₃", "defect": "interstitial N", "method": "These results are calculated by density functional theory, in the hybrid HSE06 unless a key names another functional. The film is modelled by 6 periodic cells, with no surface, which were chosen from 8 for a low energy and a wide gap. First the learned potential PET-MAD-S 1.6 quenched them from the melt at about 60 K/ps, with springs to keep hot anions from pairing. r²SCAN then aged each by keeping whichever of over 100 local disturbances lowered it, and r²SCAN+rVV10 relaxed it to zero stress. Plain r²SCAN then relaxed its atoms once more. Each site is a random hollow of a cell. The film only relaxes about the defect, and isn't melted or annealed with it, so an impurity that was there during growth may be bonded otherwise. The search can move the defect by a bond or more, and to another place at each charge. Our plane-wave PAW DFT code relaxed each charge at fixed volume and spin, first in r²SCAN (500 eV) from distorted starts and from the neighbouring charges' structures, and then in HSE06 (450 eV) from the best of those, at the k-point (¼, ¼, ¼), with Γ too for the band edges. Spin–orbit coupling and zero-point motion are left out. Charged cells have Kumagai and Oba's correction, and vertical levels that of Gake et al., both in our own code, with the film's dielectric constants from perturbation theory in r²SCAN, at Γ in one to three of its cells.", "known_error": "In our tests, mostly on vacancies, H and main-group guests in oxides and nitrides, a site's thermodynamic level in HSE06 moved by 0.05 eV in VASP at the same structures (root mean square), by 0.2 in a cell four times as large, and by 0.2 with 60% more starts, which moved a mean of six sites by 0.1. Most hardly moved, and a few by 1 eV or more. Those starts moved HSE06's vertical levels by 0.4 eV, and formation energies in both HSE06 and r²SCAN by 0.2, apart from two sites in Si₃N₄. Where we compared them, HSE06's gaps of such cells lay from about 1.5 eV under measured ones (SiO₂ and AlN) to about 1 over (Nb₂O₅), so whether a level near an edge is in a real film's gap isn't settled.", "check_against_measurements": "In HSE06, eleven vertical levels in amorphous oxides were 0.9 eV from measured absorption, photoemission and detrapping energies (root mean square), which misses our bar of 0.6, though an absorption also has the attraction that these leave out. The error in a change was 1.2 eV, against 2.1 for predicting none. HSE06's thermodynamic levels in two silicate glasses failed against redox potentials in melts: under 80% of pairs were in order, and changes were worse than predicting none. A melt compensates each charge and these cells don't, and the errors follow the defect's charge, by about 1 eV for each unit.", "definitions": "A level is the Fermi level at which two relaxed charges are equal in energy, whatever barrier lies between them. A vertical level keeps the atoms of its first charge, and has no attraction between electron and hole. Each method's edges are its own highest filled and lowest empty levels of the same cell with nothing added. They can be tail states, and they and the film's own traps can lie on the miscoordinated atoms that a fast quench leaves. U is the level at which a charge gains an electron less that at which it loses one. It is given only at sites where every carrier is on or beside the defect, so its mean needn't be the difference of the mean levels. A carrier counts as spread if under about half of it lies in a sphere of 15 atoms' volume. So small a cell can't hold a shallow, hydrogen-like state. A state with no unpaired electron is spin-restricted. Each method has its own state of each charge, which is the lowest that it found, except that one with a spread carrier has to be 0.7 eV lower to count, and one with a carrier trapped elsewhere 0.5 eV. Charges that weren't tried can be lower, as the film itself can trap further carriers. A bond is any contact within 0.45 Å of the covalent radii's sum that no third atom bridges at over 80°. Formation energies have the Fermi level at the method's own valence edge, and exchange atoms with N₂ molecules. They leave out what the glass itself gained, where undoing the defect shows a gain. An atom's spin or share is that in its Voronoi cell.", "charges_tried": ["+1", "0", "−1", "−2", "−3"], "site": "5 of 6", "place_angstrom": [4.56, 1.99, 3.99], "the_host_cells_atoms_by_number_of_bonds_in_r2scan": {"Al": {"4": 24, "5": 18, "6": 2}, "O": {"2": 4, "3": 58, "4": 4}}, "structure_before_relaxing_made_from_the_r2scan_host": {"lattice_angstrom": [[10.76, 0.053, -0.124], [0.053, 10.451, 0.085], [-0.123, 0.085, 10.452]], "positions_angstrom": {"Al1": [5.57, 2.21, 2.63], "Al2": [6.56, 7.58, 10.44], "Al3": [8.26, 2.24, 7.97], "Al4": [1.29, 0.27, 4.81], "Al5": [3.82, 8.8, 1.04], "Al6": [1.55, 2.89, 6.32], "Al7": [9.18, 9.46, 0.87], "Al8": [4.74, 8.93, 8.48], "Al9": [1.46, 7.59, 5.53], "Al10": [5.71, 5.03, 8.74], "Al11": [4.79, 2.95, 6.31], "Al12": [0.52, 2.79, 3.82], "Al13": [7.01, 4.79, 1.19], "Al14": [9.42, 7.19, 7.05], "Al15": [5.37, 8.27, 4.06], "Al16": [2.75, 3.85, 2.06], "Al17": [10.48, 10.25, 8.64], "Al18": [10.44, 5.08, 5.86], "Al19": [2.83, 6.94, 2.74], "Al20": [4.54, 10.47, 5.92], "Al21": [7.46, 10.22, 8.78], "Al22": [10.41, 4.63, 1.31], "Al23": [8.62, 9.51, 6.16], "Al24": [3.4, 6.16, 10.21], "Al25": [3.14, 4.82, 4.74], "Al26": [3.12, 3.59, 9.37], "Al27": [5.78, 2.25, 10.0], "Al28": [2.93, 1.21, 8.31], "Al29": [8.92, 5.18, 9.27], "Al30": [6.13, 7.31, 6.44], "Al31": [8.54, 0.95, 3.16], "Al32": [6.01, 5.14, 3.85], "Al33": [3.06, 6.56, 7.48], "Al34": [6.32, 10.14, 1.97], "Al35": [1.05, 0.19, 1.58], "Al36": [1.97, 8.87, 8.66], "Al37": [7.49, 4.44, 6.65], "Al38": [0.41, 7.01, 9.93], "Al39": [7.26, 1.35, 5.45], "Al40": [3.32, 0.72, 3.01], "Al41": [8.61, 3.69, 3.66], "Al42": [7.81, 7.52, 2.64], "Al43": [0.09, 2.44, 9.64], "Al44": [0.0, 8.19, 3.4], "O45": [5.49, 1.46, 5.67], "O46": [1.37, 1.04, 3.14], "O47": [6.76, 8.82, 3.2], "O48": [6.01, 1.39, 1.1], "O49": [0.59, 1.65, 5.54], "O50": [2.71, 6.13, 5.79], "O51": [1.42, 7.17, 3.69], "O52": [3.29, 5.27, 3.04], "O53": [8.05, 2.66, 6.27], "O54": [7.42, 4.56, 4.71], "O55": [8.45, 0.11, 4.7], "O56": [7.04, 1.45, 9.08], "O57": [8.14, 3.91, 8.41], "O58": [0.55, 8.76, 9.71], "O59": [2.18, 8.19, 7.05], "O60": [5.66, 6.67, 4.78], "O61": [8.12, 8.06, 0.96], "O62": [2.06, 6.72, 9.09], "O63": [5.58, 8.93, 0.88], "O64": [3.78, 5.03, 8.49], "O65": [10.69, 9.37, 1.88], "O66": [9.83, 6.63, 8.74], "O67": [9.94, 9.14, 7.24], "O68": [5.09, 0.41, 3.1], "O69": [5.96, 3.98, 10.24], "O70": [1.73, 2.61, 9.02], "O71": [7.2, 2.04, 3.66], "O72": [0.63, 9.15, 4.82], "O73": [3.06, 0.19, 4.79], "O74": [4.6, 7.49, 7.51], "O75": [3.69, 2.42, 2.53], "O76": [8.96, 9.92, 9.63], "O77": [0.31, 1.04, 0.32], "O78": [3.44, 9.02, 9.66], "O79": [9.87, 1.58, 8.32], "O80": [6.56, 5.89, 7.41], "O81": [1.49, 0.12, 8.21], "O82": [6.68, 6.2, 2.35], "O83": [2.82, 10.17, 1.64], "O84": [3.09, 4.43, 0.42], "O85": [3.17, 2.38, 6.88], "O86": [5.46, 9.03, 5.64], "O87": [3.96, 8.22, 3.06], "O88": [7.87, 7.94, 6.38], "O89": [8.11, 0.08, 1.75], "O90": [8.69, 4.37, 1.95], "O91": [10.12, 4.03, 10.1], "O92": [0.2, 6.18, 1.0], "O93": [7.58, 5.92, 10.23], "O94": [5.14, 6.53, 10.01], "O95": [4.21, 10.43, 7.67], "O96": [2.98, 7.2, 1.03], "O97": [8.94, 5.47, 6.64], "O98": [10.19, 4.22, 4.36], "O99": [4.72, 4.14, 5.0], "O100": [0.75, 4.2, 7.04], "O101": [7.59, 0.22, 7.0], "O102": [0.03, 6.78, 6.06], "O103": [9.26, 7.51, 3.5], "O104": [5.93, 3.94, 2.46], "O105": [5.82, 3.59, 7.51], "O106": [4.11, 2.1, 9.4], "O107": [0.99, 3.67, 2.22], "O108": [6.44, 8.82, 8.99], "O109": [2.01, 3.51, 4.68], "O110": [9.7, 2.19, 3.15], "N111": [4.56, 1.99, 3.99]}}, "gap_in_hse06_ev": 5.31, "gap_in_r2scan_ev": 4.22, "levels": [{"charges": "+1/0", "above_valence_edge_in_hse06_ev": 1.85, "below_conduction_edge_in_hse06_ev": 3.46, "above_valence_edge_in_r2scan_ev": 0.99}, {"charges": "0/−1", "above_valence_edge_in_hse06_ev": 2.43, "below_conduction_edge_in_hse06_ev": 2.88, "above_valence_edge_in_r2scan_ev": 1.5}, {"charges": "−1/−2", "above_valence_edge_in_hse06_ev": 2.59, "below_conduction_edge_in_hse06_ev": 2.72, "above_valence_edge_in_r2scan_ev": 1.56}, {"charges": "−2/−3", "above_valence_edge_in_hse06_ev": 2.88, "below_conduction_edge_in_hse06_ev": 2.44, "above_valence_edge_in_r2scan_ev": 2.06}], "vertical_levels": [{"from_charge": "+1", "to_charge": "0", "above_valence_edge_in_hse06_ev": 4.6, "below_conduction_edge_in_hse06_ev": 0.71}, {"from_charge": "0", "to_charge": "+1", "above_valence_edge_in_hse06_ev": -0.04, "below_conduction_edge_in_hse06_ev": 5.35, "notes_on_hse06": ["Here it lies within the valence band."]}, {"from_charge": "0", "to_charge": "−1", "above_valence_edge_in_hse06_ev": 5.4, "below_conduction_edge_in_hse06_ev": -0.08, "notes_on_hse06": ["Here it lies within the conduction band."]}, {"from_charge": "−1", "to_charge": "0", "above_valence_edge_in_hse06_ev": -0.04, "below_conduction_edge_in_hse06_ev": 5.36, "notes_on_hse06": ["Here it lies within the valence band."]}, {"from_charge": "−2", "to_charge": "−3", "above_valence_edge_in_hse06_ev": 4.52, "below_conduction_edge_in_hse06_ev": 0.79}, {"from_charge": "−3", "to_charge": "−2", "above_valence_edge_in_hse06_ev": 1.57, "below_conduction_edge_in_hse06_ev": 3.74}], "u_by_charge_in_hse06_ev": {"0": 0.58, "−1": 0.16, "−2": 0.29}, "states_in_hse06": [{"charge": "+1", "unpaired_electrons": 2, "carriers": "on or beside the defect", "lowest_of_the_charges_tried_at_fermi_levels": "below 1.85 eV", "formation_energy_in_hse06_ev": 2.93, "formation_energy_in_r2scan_ev": 3.73, "correction_included_in_hse06_ev": 0.27, "bonds_of_the_added_N": "O at 1.22, Al at 2.01, Al at 2.26 Å", "new_bonds_between_anions": ["O75–N111 at 1.22 Å"], "atoms_with_most_spin": [{"atom": "N111", "spin": 1.11}, {"atom": "O75", "spin": 0.66, "from_the_added_atom_angstrom": 1.2, "bonds": "N at 1.22, Al at 2.06 Å"}], "other_minima": [{"uncorrected_energy_over_this_in_hse06_ev": 0.2, "unpaired_electrons": 0}], "unpaired_electrons_tried_in_either_method": [0, 2], "starts": {"HSE06": 2, "r²SCAN": 22}, "largest_force_ev_per_angstrom": 0.014, "relaxed_positions_of_atoms_that_moved_over_0.15_angstrom": {"Al1": [5.66, 2.14, 2.73], "Al2": [6.65, 7.52, 10.32], "Al5": [3.91, 8.88, 0.7], "Al8": [4.81, 8.93, 8.29], "Al12": [0.39, 2.93, 3.92], "Al14": [9.49, 7.27, 7.21], "Al16": [2.04, 4.64, 1.72], "Al17": [10.54, 10.3, 8.82], "Al19": [2.86, 7.22, 2.77], "Al22": [10.17, 4.56, 1.22], "Al24": [3.48, 6.28, 10.12], "Al25": [3.04, 4.88, 4.61], "Al29": [8.89, 5.15, 9.01], "Al35": [1.12, 0.08, 1.46], "Al40": [3.36, 0.05, 3.1], "Al44": [-0.1, 8.29, 3.46], "O46": [1.5, 0.62, 3.09], "O51": [1.4, 7.4, 3.67], "O52": [3.04, 5.48, 2.95], "O57": [7.96, 3.79, 8.48], "O66": [9.89, 6.67, 8.89], "O67": [9.98, 9.13, 7.4], "O72": [0.41, 9.19, 4.95], "O73": [3.05, 0.06, 4.92], "O75": [3.03, 2.84, 1.91], "O77": [0.36, 0.93, 0.18], "O78": [3.51, 8.94, 9.44], "O83": [2.92, 10.11, 1.43], "O84": [2.97, 4.65, 0.25], "O86": [5.61, 9.13, 5.72], "O87": [3.86, 8.54, 3.33], "O92": [0.63, 5.87, 1.01], "O96": [3.17, 7.31, 1.05], "O97": [8.98, 5.41, 7.01], "O98": [10.03, 4.23, 4.5], "O99": [4.62, 4.22, 4.9], "O107": [0.67, 3.71, 2.28], "N111": [3.66, 2.26, 2.77]}}, {"charge": "0", "unpaired_electrons": 1, "carriers": "on or beside the defect", "lowest_of_the_charges_tried_at_fermi_levels": "above 1.85 eV and below 2.43 eV", "formation_energy_in_hse06_ev": 4.78, "formation_energy_in_r2scan_ev": 4.72, "bonds_of_the_added_N": "O at 1.32, Al at 1.87, Al at 1.91 Å", "new_bonds_between_anions": ["O75–N111 at 1.32 Å"], "atoms_with_most_spin": [{"atom": "N111", "spin": 0.61}, {"atom": "O75", "spin": 0.32, "from_the_added_atom_angstrom": 1.3, "bonds": "N at 1.32, Al at 1.88 Å"}], "other_minima": [{"uncorrected_energy_over_this_in_hse06_ev": 0.28, "unpaired_electrons": 1}], "unpaired_electrons_tried_in_either_method": [1, 3], "starts": {"HSE06": 2, "r²SCAN": 22}, "largest_force_ev_per_angstrom": 0.023, "relaxed_positions_of_atoms_that_moved_over_0.15_angstrom": {"Al5": [3.8, 8.8, 0.75], "Al8": [4.75, 8.93, 8.32], "Al16": [2.66, 4.03, 2.04], "Al19": [2.87, 7.08, 2.77], "Al29": [8.92, 5.19, 9.07], "Al40": [3.45, -0.09, 3.04], "Al41": [8.71, 3.93, 3.65], "O46": [0.9, 0.91, 3.16], "O57": [8.02, 3.83, 8.51], "O71": [7.1, 1.86, 3.75], "O73": [2.96, 0.07, 4.78], "O75": [3.07, 1.56, 2.22], "O77": [0.32, 0.94, 0.2], "O78": [3.44, 9.01, 9.49], "O83": [2.62, 9.78, 1.64], "O87": [3.89, 8.41, 3.35], "O90": [8.76, 4.56, 1.93], "O92": [0.36, 6.21, 1.02], "O96": [3.17, 7.19, 1.06], "O97": [9.03, 5.39, 6.94], "O104": [6.14, 3.88, 2.52], "O110": [9.54, 2.38, 3.17], "N111": [3.8, 2.63, 2.5]}}, {"charge": "−1", "unpaired_electrons": 0, "carriers": "on or beside the defect", "lowest_of_the_charges_tried_at_fermi_levels": "above 2.43 eV and below 2.59 eV", "formation_energy_in_hse06_ev": 7.21, "formation_energy_in_r2scan_ev": 6.22, "correction_included_in_hse06_ev": 0.11, "bonds_of_the_added_N": "O at 1.54, Al at 1.84, Al at 1.89, Al at 1.97 Å", "new_bonds_between_anions": ["O75–N111 at 1.54 Å"], "unpaired_electrons_tried_in_either_method": [0, 2], "starts": {"HSE06": 1, "r²SCAN": 25}, "largest_force_ev_per_angstrom": 0.048, "relaxed_positions_of_atoms_that_moved_over_0.15_angstrom": {"Al16": [2.63, 3.92, 2.11], "Al26": [3.09, 3.1, 10.11], "O64": [3.79, 5.2, 8.48], "O70": [1.78, 2.52, 9.14], "O75": [2.93, 2.16, 1.23], "O83": [2.78, 10.03, 1.72], "O100": [0.63, 4.09, 7.13], "O106": [4.22, 1.99, 9.35], "O107": [0.88, 3.76, 2.32], "N111": [3.64, 2.46, 2.56]}}, {"charge": "−2", "unpaired_electrons": 1, "carriers": "on or beside the defect", "lowest_of_the_charges_tried_at_fermi_levels": "above 2.59 eV and below 2.88 eV", "formation_energy_in_hse06_ev": 9.8, "formation_energy_in_r2scan_ev": 7.77, "correction_included_in_hse06_ev": 0.46, "bonds_of_the_added_N": "Al at 1.87, Al at 1.89, Al at 1.90 Å", "atoms_with_most_spin": [{"atom": "N111", "spin": 0.85}], "unpaired_electrons_tried_in_either_method": [1], "starts": {"HSE06": 1, "r²SCAN": 23}, "largest_force_ev_per_angstrom": 0.021, "relaxed_positions_of_atoms_that_moved_over_0.15_angstrom": {"Al2": [6.66, 7.55, 10.59], "Al6": [1.48, 2.85, 6.67], "Al7": [9.43, 9.81, 0.75], "Al8": [4.78, 8.8, 8.62], "Al10": [5.55, 5.04, 8.74], "Al11": [4.74, 2.86, 6.52], "Al12": [0.49, 2.82, 4.03], "Al15": [5.51, 8.27, 3.92], "Al16": [2.55, 3.73, 2.06], "Al26": [2.71, 2.99, 10.05], "Al27": [5.71, 2.39, 9.81], "Al28": [2.98, 1.04, 8.27], "Al32": [5.9, 4.97, 4.13], "Al34": [6.38, 10.25, 1.87], "Al35": [1.18, 0.58, 1.57], "Al42": [8.0, 7.7, 2.46], "Al43": [0.01, 2.33, 9.72], "Al44": [0.09, 8.34, 3.38], "O46": [1.37, 1.15, 3.29], "O47": [6.9, 8.9, 3.11], "O48": [6.0, 1.56, 1.02], "O49": [0.58, 1.63, 5.72], "O53": [7.88, 2.66, 6.33], "O61": [8.34, 8.31, 0.84], "O64": [3.75, 5.21, 8.46], "O65": [10.8, 9.58, 1.96], "O70": [1.57, 2.5, 8.81], "O75": [1.95, 2.22, 0.94], "O76": [8.95, 9.95, 9.47], "O77": [-0.07, 0.82, 0.32], "O80": [6.4, 5.66, 7.24], "O82": [6.77, 6.56, 1.86], "O85": [3.15, 2.19, 6.9], "O89": [8.15, 0.25, 1.67], "O95": [4.3, 10.31, 7.7], "O98": [10.09, 4.18, 4.54], "O99": [4.68, 4.11, 5.23], "O100": [0.71, 4.28, 7.17], "O104": [6.03, 4.13, 2.56], "O105": [5.56, 3.31, 7.97], "O106": [3.97, 1.87, 9.55], "O107": [0.84, 3.9, 2.53], "O109": [1.93, 3.51, 4.94], "N111": [3.77, 2.52, 2.79]}}, {"charge": "−3", "unpaired_electrons": 0, "lowest_of_the_charges_tried_at_fermi_levels": "above 2.88 eV", "formation_energy_in_hse06_ev": 12.68, "formation_energy_in_r2scan_ev": 9.83, "correction_included_in_hse06_ev": 1.31, "bonds_of_the_added_N": "Al at 1.77, Al at 1.80, Al at 1.81 Å", "unpaired_electrons_tried_in_either_method": [0], "starts": {"HSE06": 1, "r²SCAN": 12}, "largest_force_ev_per_angstrom": 0.016, "relaxed_positions_of_atoms_that_moved_over_0.15_angstrom": {"Al1": [5.54, 2.33, 2.55], "Al2": [6.62, 7.56, 10.61], "Al6": [1.45, 2.88, 6.7], "Al7": [9.39, 9.76, 0.74], "Al10": [5.55, 5.03, 8.75], "Al11": [4.74, 2.87, 6.51], "Al12": [0.5, 2.83, 4.0], "Al15": [5.49, 8.31, 3.93], "Al26": [2.66, 2.95, 10.09], "Al27": [5.7, 2.37, 9.82], "Al32": [5.87, 4.98, 4.11], "Al34": [6.37, 10.26, 1.87], "Al35": [1.1, 0.5, 1.54], "Al42": [7.98, 7.68, 2.47], "Al43": [0.1, 2.26, 9.83], "O46": [1.32, 1.14, 3.24], "O47": [6.9, 8.9, 3.13], "O48": [6.03, 1.54, 1.01], "O49": [0.59, 1.64, 5.7], "O53": [7.91, 2.66, 6.34], "O61": [8.31, 8.28, 0.85], "O64": [3.75, 5.21, 8.47], "O65": [10.76, 9.52, 1.98], "O70": [1.6, 2.53, 8.72], "O75": [1.62, 2.12, 0.7], "O76": [8.88, 9.87, 9.44], "O77": [-0.18, 0.64, 0.28], "O80": [6.39, 5.67, 7.25], "O82": [6.74, 6.55, 1.88], "O85": [3.14, 2.21, 6.85], "O89": [8.14, 0.22, 1.68], "O91": [10.06, 3.9, 10.2], "O98": [10.07, 4.19, 4.49], "O99": [4.69, 4.17, 5.28], "O100": [0.63, 4.29, 7.17], "O104": [6.03, 4.14, 2.55], "O105": [5.54, 3.31, 7.98], "O106": [3.94, 1.86, 9.56], "O107": [0.91, 3.89, 2.5], "O109": [1.88, 3.58, 4.97], "N111": [3.74, 2.52, 2.7]}}]}